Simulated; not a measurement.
{"formula": "Ag2VO(P2O7)", "space_group": "P2_1/c", "property": "dielectric response", "method": {"name": "r²SCAN+U (U = 1 eV on V) finite displacements for the vibrations and the Born charges, by forces and Berry phases, and HSE06 perturbation theory for the electronic permittivity, at 0 K, in its magnetic order and averaged over that order's domains", "program": "dft", "known_error": "In our tests of this method on magnetic insulators in which HSE06 gave a value, most of them with a U, the electronic permittivity was typically 5% from the measured one (12 crystals, whose mean errors reached 10%), and the static one typically 7% (15, many measured at room temperature, whose mean errors reached 21%)."}, "notes": ["Perturbation theory here doesn't take r²SCAN with spin, so the electronic permittivity is HSE06's, on the same structure.", "The indices and the reflectance, at normal incidence, hold well below the gap and above the vibrations, and the polarisability is by Clausius and Mossotti's relation. A single permittivity is a mean over directions, and the single index and the reflectance follow from the mean electronic permittivity. The principal indices are listed lowest first, and the birefringence is their spread.", "Tensors have x along a and y in the plane of a and b, and a Born tensor is that of the atom at its site's listed position, with a row for each direction of the field. An element's sites are numbered in the structure's order.", "The listed frequencies are harmonic, at Γ and transverse, with each degenerate set given once. Stability away from Γ wasn't calculated.", "The remaining notes are on the crystal's structure and ground state.", "r²SCAN+U can choose the wrong magnetic order, or give one to a crystal that really has none.", "A U can give moments to a compound with one d electron that really has none, as it does the metal SrVO₃, and VO₂, whose ions really pair."], "caution": "The crystal's structure or ground state is in some doubt; see the notes after the results.", "structure": {"cell": {"a": 7.669, "b": 13.746, "c": 6.278, "beta": 99.32}, "sites": [["Ag", "4e", 0.0323, 0.1448, 0.4246], ["Ag", "4e", 0.45, 0.2096, 0.3507], ["V", "4e", 0.2752, 0.5776, 0.7341], ["P", "4e", 0.1381, 0.1265, 0.965], ["P", "4e", 0.328, 0.5209, 0.2509], ["O", "4e", 0.0366, 0.6405, 0.6873], ["O", "4e", 0.1307, 0.0531, 0.1436], ["O", "4e", 0.2157, 0.2235, 0.0487], ["O", "4e", 0.2175, 0.5415, 0.0301], ["O", "4e", 0.2781, 0.5911, 0.4179], ["O", "4e", 0.2766, 0.0866, 0.8161], ["O", "4e", 0.3954, 0.6728, 0.8174], ["O", "4e", 0.4759, 0.0195, 0.2589]], "relaxed_in": "r²SCAN+U (U = 1 eV on V)", "starting_structure": "a measured one from the Crystallography Open Database"}, "values": {"static_permittivity": 8.67, "electronic_permittivity": 3.34, "ionic_permittivity": 5.32, "refractive_index": 1.83, "principal_refractive_indices": [1.797, 1.833, 1.854], "birefringence": 0.057, "reflectance_below_the_gap": 0.086, "electronic_polarisability_Å3_per_formula_unit": 17.1, "static_permittivity_tensor": [[8.98, 0, 0.46], [0, 8.93, 0], [0.46, 0, 8.09]], "electronic_permittivity_tensor": [[3.31, 0, 0.1], [0, 3.36, 0], [0.1, 0, 3.36]], "born_charges_e": [{"site": "Ag1", "mean": 1.38, "tensor": [[1.31, 0.24, -0.13], [0.23, 1.43, 0.13], [-0.07, 0.2, 1.39]]}, {"site": "Ag2", "mean": 1.29, "tensor": [[1.27, -0.09, 0.07], [-0.07, 1.33, -0.01], [0.11, 0.09, 1.27]]}, {"site": "V", "mean": 4.2, "tensor": [[4.32, -0.18, 0.14], [0.43, 4.01, 0.61], [0.22, 0.17, 4.28]]}, {"site": "P1", "mean": 3.93, "tensor": [[3.85, 0.06, 0.78], [0.03, 4.05, 0.15], [0.16, -0.11, 3.9]]}, {"site": "P2", "mean": 3.92, "tensor": [[3.9, 0.36, -0.23], [-0.44, 3.42, -0.22], [-0.17, -0.04, 4.45]]}, {"site": "O1", "mean": -1.98, "tensor": [[-2.98, 0.53, -1.02], [0.2, -1.24, -0.08], [-0.83, 0.1, -1.73]]}, {"site": "O2", "mean": -1.96, "tensor": [[-1.41, 0.37, -0.08], [0.34, -2.48, 0.6], [0.03, 0.73, -1.98]]}, {"site": "O3", "mean": -1.82, "tensor": [[-1.64, -0.37, -0.35], [-0.44, -2.31, -0.2], [-0.29, -0.17, -1.51]]}, {"site": "O4", "mean": -1.93, "tensor": [[-1.49, 0.09, 0.08], [0.15, -1.2, 0.61], [-0.17, 0.43, -3.08]]}, {"site": "O5", "mean": -1.85, "tensor": [[-1.25, 0.23, 0.38], [0.31, -1.31, -0.61], [0.63, -0.42, -3.0]]}, {"site": "O6", "mean": -1.89, "tensor": [[-1.83, 0.85, 0.6], [0.75, -2.19, -0.6], [0.65, -0.58, -1.67]]}, {"site": "O7", "mean": -1.47, "tensor": [[-1.27, -0.63, -0.21], [-0.84, -1.98, -0.44], [-0.29, -0.35, -1.17]]}, {"site": "O8", "mean": -1.81, "tensor": [[-2.78, -0.52, -0.02], [-0.77, -1.52, -0.1], [0.03, -0.17, -1.14]]}], "infrared_active_frequencies_cm-1": [28, 36, 43, 54, 58, 61, 62, 70, 91, 101, 107, 108, 114, 115, 126, 149, 151, 185, 186, 193, 207, 217, 217, 220, 226, 247, 248, 258, 261, 274, 274, 281, 296, 316, 317, 326, 332, 348, 351, 370, 370, 393, 398, 418, 427, 478, 480, 497, 500, 541, 542, 545, 563, 574, 575, 593, 598, 724, 728, 877, 898, 924, 949, 1011, 1014, 1034, 1037, 1058, 1059, 1077, 1082, 1093, 1107, 1158, 1180], "permittivity_that_each_adds": [0.08, 0.1, 0.4, 0.03, 0.13, 0.4, 0.0, 0.04, 0.06, 0.0, 0.37, 0.36, 0.21, 0.17, 0.01, 0.09, 0.01, 0.01, 0.02, 0.01, 0.04, 0.06, 0.01, 0.0, 0.03, 0.0, 0.0, 0.06, 0.04, 0.0, 0.01, 0.13, 0.03, 0.01, 0.32, 0.4, 0.02, 0.02, 0.17, 0.0, 0.0, 0.26, 0.01, 0.01, 0.0, 0.02, 0.05, 0.03, 0.01, 0.02, 0.02, 0.11, 0.14, 0.0, 0.02, 0.01, 0.0, 0.01, 0.01, 0.11, 0.04, 0.05, 0.11, 0.01, 0.01, 0.01, 0.07, 0.12, 0.01, 0.02, 0.07, 0.02, 0.0, 0.03, 0.03], "other_optical_frequencies_cm-1": [38, 39, 50, 50, 59, 67, 71, 76, 78, 80, 87, 88, 105, 112, 123, 134, 145, 156, 157, 171, 174, 176, 204, 205, 211, 217, 227, 231, 243, 248, 256, 260, 274, 285, 295, 295, 312, 314, 331, 334, 343, 347, 368, 371, 381, 388, 425, 431, 485, 485, 513, 516, 533, 535, 542, 546, 589, 594, 598, 601, 725, 726, 892, 897, 920, 922, 1009, 1010, 1048, 1051, 1064, 1064, 1074, 1074, 1108, 1108, 1119, 1128], "highest_polar_longitudinal_frequency_cm-1": 1211}, "ground_state": {"method": "r²SCAN+U", "program": "dft", "energy_above_hull_meV_per_atom": 0, "magnetic_order": "ferrimagnetic", "kind_of_order_is_decided_in_this_method": false}, "notes_on_the_results": {"notes": ["Of the 5.32 that the ions add to the mean permittivity, 0.40 comes from the vibration at 326 cm⁻¹ (kinetic energy 71% O and 23% V). The lowest vibration that adds 0.1 or more is at 36 cm⁻¹ (67% Ag and 17% O), and adds 0.10. The polar vibrations' mean frequency, weighted by what each adds and taken over inverse squares, is 94 cm⁻¹. That leaves out those under 36 cm⁻¹, which together add only 0.08.", "The lowest optical vibration's kinetic energy is 53% Ag, 24% O, 12% P and 11% V, and the highest one's 60% O and 40% P.", "The structure's symmetry forbids piezoelectricity.", "For comparison, the crystal was relaxed again and calculated wholly in PBEsol, with a U of 2.4 eV on V. Its volume there is 1.0% smaller. Its gap on the k-mesh is then 1.85 eV. That gives a mean electronic permittivity of 4.08 and a static one of 9.84, with the lowest vibration at 25 cm⁻¹. That relaxation, and any run in PBEsol with phonons or Berry phases, count in this record's times, but not in its values.", "The remaining notes are on the crystal's structure and ground state.", "The magnetic order is undecided, since the lowest states are too close to rank with confidence.", "The gap depends on the order: in r²SCAN+U and on the same k-points, another state, with opposed spins and no net moment, has a gap that is 0.18 eV wider."]}, "run_times": {"this_property": ["r²SCAN+U finite-difference Γ-point phonons with their ground state (52 atoms, 24 k-points, spin-polarised): 5.2 h on 16 vCPUs (Intel Xeon).", "r²SCAN+U single point with Berry-phase polarisation, 313 runs (52 atoms, 60 k-points, spin-polarised): 62 s to 7.4 min each on 16 vCPUs, summing to 13 h.", "HSE06 single point (52 atoms, 8 k-points, spin-polarised): 22 min on 16 vCPUs (Intel Xeon).", "HSE06 DFPT permittivity and Born charges with their ground state (52 atoms, 8 k-points, further k-points of its own for the field's response, spin-polarised): 22 min on 32 vCPUs (AMD EPYC).", "PBEsol+U single point, 3 runs (52 atoms, spin-polarised): from 36 s (18 k-points) to 1.9 min (64 k-points) on 16 vCPUs (Intel Xeon), summing to 3.1 min.", "PBEsol+U search for the lowest filling of the orbitals (52 atoms, 6 k-points, spin-polarised, light settings): 79 s on 4 vCPUs (Intel Xeon).", "PBEsol+U relaxation (52 atoms, 18 k-points, spin-polarised, 8 steps): 81 s on 16 vCPUs (Intel Xeon).", "PBEsol+U single point with band energies, 2 runs (52 atoms, 64 k-points, spin-polarised): 2.9 min (bands at 31 k-points) and 3.1 min (bands at 71 k-points) on 16 vCPUs (Intel Xeon).", "PBEsol+U DFPT Γ-point phonons, permittivity and Born charges with their ground state (52 atoms, 24 k-points, further k-points of its own for the field's response, spin-polarised): 31 min on 16 vCPUs (AMD EPYC).", "Together these used 323 vCPU-hours."]}}